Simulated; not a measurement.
{"formula": "BaNb8O14", "space_group": "Pbam", "property": "elastic stiffness", "method": {"name": "r²SCAN, from the stresses under strains of about 1% with the atoms relaxed, at 0 K", "program": "dft", "known_error": "In our tests of r²SCAN on semiconductors and insulators without moments, the bulk modulus was typically 6% from the measured one (167 crystals), and the shear modulus 4%, mostly too high (57)."}, "notes": ["The constants are the independent ones, in Voigt's notation, with x along a and y in the plane of a and b.", "The first three moduli are a polycrystal's, as Hill's means of Reuss's and Voigt's bounds, and they give the sound speeds and the Debye temperature. The hydrostatic bulk modulus is a single crystal's, in the limit of zero pressure. The minimum conductivity is Cahill's estimate of what vibrations alone would carry in the same solid fully disordered, at high temperature, and isn't the crystal's.", "An elastically stable crystal can still have unstable vibrations."], "caution": "The crystal's structure or ground state is in some doubt; see the notes after the results.", "values": {"bulk_modulus_GPa": 192, "shear_modulus_GPa": 113, "young_modulus_GPa": 283, "poisson_ratio": 0.25, "elastically_stable": true, "elastic_constants_GPa": {"C11": 252, "C12": 136, "C13": 117, "C22": 357, "C23": 132, "C33": 378, "C44": 122, "C55": 127, "C66": 126}, "density_g_per_cm3": 6.39, "hydrostatic_bulk_modulus_GPa": 189, "bulk_modulus_bounds_GPa": [189, 195], "shear_modulus_bounds_GPa": [111, 115], "universal_anisotropy_index": 0.23, "bulk_over_shear_modulus": 1.7, "young_moduli_along_x_y_z_GPa": [187, 268, 307], "linear_compressibilities_along_x_y_z_per_TPa": [2.62, 1.29, 1.39], "longitudinal_sound_speed_km_per_s": 7.32, "transverse_sound_speed_km_per_s": 4.2, "mean_sound_speed_km_per_s": 4.67, "debye_temperature_K": 599, "minimum_lattice_thermal_conductivity_W_per_m_K": 1.6}, "structure": {"cell": {"a": 9.379, "b": 10.283, "c": 5.956}, "sites": [["Ba", "2a", 0, 0, 0], ["Nb", "4g", 0.119, 0.3351, 0], ["Nb", "4h", 0.1185, 0.8368, 0.5], ["Nb", "8i", 0.1238, 0.5763, 0.2311], ["O", "2b", 0, 0, 0.5], ["O", "2d", 0, 0.5, 0.5], ["O", "4g", 0.2431, 0.1554, 0], ["O", "4h", 0.2305, 0.6789, 0.5], ["O", "8i", 0.0063, 0.7534, 0.2477], ["O", "8i", 0.2435, 0.9127, 0.2508]], "relaxed_in": "r²SCAN", "starting_structure": "a calculated one from the Materials Project"}, "ground_state": {"method": "r²SCAN", "program": "dft", "energy_above_hull_meV_per_atom": 0, "magnetic_order": "none"}, "notes_on_the_results": {"notes": ["The remaining notes are on the crystal's structure and ground state.", "In r²SCAN, a gap as narrow as this crystal's is often half the real one, or less."]}, "run_times": {"this_property": ["r²SCAN relaxation in a fixed cell for the elastic constants, 6 runs (46 atoms, 462 k-points): from 12 min to 23 min (both of those: 8 steps) on 16 vCPUs (AMD EPYC), summing to 1.7 h."]}}